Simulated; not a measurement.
{"formula": "La2NiAu", "space_group": "Pmc2_1", "property": "optical response and colour of a metal", "method": {"name": "r²SCAN", "program": "dft", "known_error": "In our tests on 21 metals, its reflectance near 633 nm missed the measured one by 4 percentage points in the median, but by 19 to 28 in copper, TiN and AuAl₂, and in an earlier test by 38 in VN."}, "notes": ["The spectrum is that of independent particles, without local fields or spin–orbit coupling. The free electrons' damping isn't calculated, but taken as 0.1 eV. The transitions between bands are smeared by 0.1 eV, and their lifetimes, which would smooth peaks and dips, are left out.", "A reflectance is a flat surface's at normal incidence, and the colour is that of its mirror reflection in daylight. They and ε are means over polarisations. The film is free-standing and has that mean ε, and the sunlight is AM1.5G. The sphere is far smaller than the wavelength, and a value for a range is a mean over photon energy. The dip is the lowest clear local minimum from 390 to 750 nm, and its place is only rough.", "r²SCAN puts the filled d bands of Au too high, so any transitions from them begin too low, in a true metal by some tenths of an eV. r²SCAN misplaces the f levels of La, so the transitions from or to them are unreliable.", "The lowest plasmon is taken as the first energy at which ε₁ rises through zero with an ε₂ under 2, or under 5 if that zero is sharp. The strongest peak of energy loss can lie far higher. Over 8 eV ε₁ often grazes zero, so the plasmon can be many eV wide, and another zero could have counted. Its energy hasn't been tested against measurement."], "caution": "The crystal's structure or ground state is in some doubt; see the notes after the results.", "values": {"unscreened_plasma_energy_of_free_electrons_eV": 3.07, "least_unscreened_plasma_energy_over_polarisations_eV": 2.94, "polarisation_of_plasmon_and_onset": "none, as they are those of the mean ε", "lowest_plasmon_eV": 11.38, "interband_onset_eV": null, "reflectance_percent": {"450 nm": 53, "550 nm": 56, "633 nm": 61, "650 nm": 61}, "permittivity_at_633_nm": {"ε1": -6.6, "ε2": 19}, "dip_in_reflectance": {"wavelength_nm": 480, "reflectance_percent": 51}, "interband_ε2": {"0.5 eV": 51, "0.75 eV": 50, "1 eV": 41, "1.25 eV": 31, "1.5 eV": 28, "2 eV": 18, "3 eV": 11, "5 eV": 5.2}, "plasmonic_quality_−ε1/ε2_at_633_nm": 0.34, "colour_CIELAB": {"L*": 80, "a*": 4, "b*": 3, "C*": 5}, "sunlight_absorbed_by_an_opaque_piece_percent": 40, "daylight_through_a_10_nm_film_percent": 28, "width_of_hyperbolic_range_eV": 0.0, "absorption_of_a_small_sphere_in_water_um2_per_um3": {"400 to 700 nm": 19, "700 to 1350 nm": 4.9}, "mean_interband_ε2_from_800_to_2500_nm": 40}, "structure": {"cell": {"a": 4.661, "b": 5.759, "c": 7.552}, "sites": [["La", "2a", 0, 0.1337, 0], ["La", "2b", 0.5, 0.3898, 0.3678], ["Ni", "2a", 0, 0.3865, 0.6388], ["Au", "2b", 0.5, 0.1131, 0.7172]], "relaxed_in": "r²SCAN", "starting_structure": "a calculated one from the Open Quantum Materials Database"}, "ground_state": {"method": "r²SCAN", "program": "dft", "energy_above_hull_meV_per_atom": 33, "magnetic_order": "none"}, "notes_on_the_results": {"notes": ["The free electrons' plasma energy is 3.07 eV (2.9 along a, 3.2 along b and 3.1 along c). The mean ε₁ first rises through zero at 0.62 eV, but with an ε₂ of 53 that is too damped to count as a plasmon. The lowest zero that is sharp, or has little loss, is the plasmon at 11.38 eV.", "Up to 8 eV, the mean ε₂ of the transitions between bands has a local peak of 6.5 at 5.4 eV. It is already over 1 at 0.3 eV, the lowest energy that is looked at, so no onset is given. A clear window, in which it stays under 1 just above the plasmon, is looked for only where the plasmon lies under 5 eV.", "At 633 nm, depending on the polarisation, it reflects 58% along a, 61% along b and 63% along c, a contrast of 5 points.", "Between 0.5 and 5 eV, a small sphere of it in water absorbs with its most prominent peak at 4.64 eV, where its cross-section for each volume is 82 μm² per μm³ and ε is −1.8 + 4.7i for the polarisation that absorbs most. The sphere's plasmon needs ε₁ near −3.5 and a small ε₂.", "From 0.46 eV to 1.11 eV, ε₁ is negative for one polarisation and positive for another, and that is the widest of several such stretches. But to count as hyperbolic it has to be larger in size than ε₂ in both, and no such range is 0.05 eV wide. Within that stretch it comes nearest at 0.63 eV, where ε is −14 + 50i along a, 4.9 + 54i along b and 11 + 55i along c.", "The remaining notes are on the crystal's structure and ground state.", "The crystal lies 33 meV per atom above another structure of this formula, one built by analogy with a form of La₂NiSb, in space group Pnma."]}, "run_times": {"this_property": ["r²SCAN single point with independent-particle optics (8 atoms, 320 k-points, 160-point k-mesh for the optics, 175 bands, k·p interpolation between the k-points): 2.9 min on 4 vCPUs (AMD EPYC)."]}}